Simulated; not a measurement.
{"formula": "As2Te3", "space_group": "C2/m", "property": "point defect", "of": {"defect": "Ta on As's site", "site": ["As", "4i", 0.295, 0, 0.8586]}, "method": {"name": "r²SCAN+rVV10 supercell at one k-point, searched from several starting structures in PBEsol, corrected for its size, and set against HSE06's band edges", "program": "VASP 6.6.1, with our DFT code for the band edges and the permittivity, and pydefect 0.10.1 for the correction", "known_error": "Twenty-nine levels of Ti to Cu, nearly all in tetrahedral semiconductors, were 0.2 eV from measured ones on average, but both in gaps of over 3.5 eV were 0.8 too high; formation energies were 0.5 eV off for Schottky and Frenkel pairs, nearly all in halides, and a like calculation of neutral oxygen vacancies was 0.8 eV off; those tests had no 4d or 5d guest."}, "notes": ["Each charge's spin was chosen at a k-point that splits degenerate levels, and in PBEsol unless another came close there, so a higher one may be the true one. Only the nearest neighbours are listed, so longer bonds may be left out. An element's sites are numbered in the order in which the structure lists them.", "Spin–orbit coupling is left out, though it is strong in the 5d shell of Ta, so any level or spin that involves that shell is less sure.", "The remaining notes are on the crystal's structure and ground state.", "Without spin–orbit coupling, a narrow gap in r²SCAN+rVV10 of a compound of Sb, Te, Hg or Tl can be too wide as well as too narrow.", "With spin–orbit coupling a gap in r²SCAN+rVV10 is usually too narrow, so it needn't be nearer the real one than the gap without."], "caution": "Some of these results are doubtful; see the notes after them.", "values": {"stable_charges": null, "transition_levels": null, "formation_energy_with_fermi_level_at_valence_band_top_eV": null, "formation_energy_with_fermi_level_in_mid_gap_eV": null}, "structure": {"cell": {"a": 14.624, "b": 4.022, "c": 9.994, "beta": 94.77}, "sites": [["As", "4i", 0.1179, 0, 0.4386], ["As", "4i", 0.295, 0, 0.8586], ["Te", "4i", 0.1284, 0, 0.9681], ["Te", "4i", 0.2787, 0, 0.336], ["Te", "4i", 0.465, 0, 0.712]], "relaxed_in": "r²SCAN+rVV10", "starting_structure": "a measured one from the Crystallography Open Database"}, "ground_state": {"method": "r²SCAN+rVV10", "program": "our DFT code", "energy_above_hull_meV_per_atom": 0, "magnetic_order": "none"}, "notes_on_the_results": {"notes": ["Charges from +2 to −4 were calculated, in a supercell of 50 atoms whose images lie 10.0 Å apart. There, at one mean-value k-point, away from Γ, VASP relaxed 75 defect structures with PBEsol, and then, with r²SCAN+rVV10, the best at each charge that the defect held. A relaxation stops, often at its first step in the second functional, once it is predicted to gain under 4 meV more in the first or 8 meV in the second, and that gain is counted. One that runs out of steps may have up to 50 meV left. The size correction (after Kumagai and Oba) uses a static permittivity of 21 to 137 by axis. Each of two sites of As had its own search through the charges. The numbers here are for the site As2, on which the defect costs least in PBEsol at a charge of +2.", "The band edges are HSE06's, by our DFT code, 0.8 eV apart. Aligned by the mean electrostatic potential, HSE06's valence-band top lies 0.13 eV below r²SCAN+rVV10's, and its conduction-band bottom 0.11 eV above r²SCAN+rVV10's, whose gap is 0.52 eV with the supercell's settings. These values leave out spin–orbit coupling, which narrows the ground state's gap by 0.14 eV. Unless it is said below, a deep level stays put while those edges move, so its depth changes by that edge's shift.", "The defect's levels aren't settled, since at a charge of −2 the whole cell rearranged. Started from the same rearrangement, the perfect supercell gains nothing that matters in PBEsol, so the rearrangement is the defect's own, and reaches too far for this cell.", "The study goes on without counting those runs of the defect, so none of the numbers below is settled. As the Fermi level rises through the gap, the defect's charge goes from +2 to 0, then −1, then −2. (+2/0) lies 0.53 eV above the valence-band top and 0.23 eV below the conduction-band bottom. It takes more than one electron at once (negative U), and there the charge +1 lies 0.11 eV higher. (0/−1) lies 0.66 eV above the valence-band top and 0.10 eV below the conduction-band bottom. (−1/−2) lies 0.73 eV above the valence-band top and 0.03 eV below the conduction-band bottom.", "At a charge of +2, it has 6 Te at 2.63 to 2.86 Å, where As had 6 Te at 2.75 to 2.99 Å. At a charge of 0, it has 1 As at 2.73 Å and 6 Te at 2.76 to 2.92 Å, where As had 6 Te at 2.75 to 2.99 Å, and lies 0.6 Å off the site. At a charge of −1, with one unpaired electron and 59% of the atoms' spin on one Ta, it has 1 As at 2.69 Å and 6 Te at 2.80 to 2.92 Å, where As had 6 Te at 2.75 to 2.99 Å, and lies 0.6 Å off the site. At a charge of −2, it has 1 As at 2.47 Å and 6 Te at 2.83 to 2.95 Å, where As had 6 Te at 2.75 to 2.99 Å, and lies 0.6 Å off the site, and one As atom has moved 0.8 Å towards the defect's site.", "Formation energy, not settled: 0.64 eV with the Fermi level in mid-gap (−0.12 eV at the valence-band top and 0.82 eV at the conduction-band bottom), under the conditions of growth that favour the defect most, with chemical potentials, counted from the elements at 0 K, of −1.65 eV for Ta and −0.02 eV for As, in equilibrium with elemental Te and solid TaAs₂ from the Materials Project. Where the energy is below zero, the defect would form until it had moved the Fermi level.", "At a charge of 0 the defect can capture a hole from the valence-band top, which frees 0.41 eV. Its luminescence isn't settled, since its levels aren't, so these numbers are only for information. The atoms then move, by 5.5 amu^½ Å in mass-weighted distance, and give 0.23 eV to phonons, so the emission peaks at 0.19 eV. Of that relaxation, 0.03 eV is the correction for the cell's size, mostly for the ions' polarisation beyond it. The motion and its forces are only those within the cell. By the forces that set off that motion, the phonons' mean energy is 11 meV, and so the Huang–Rhys factor is 21. That makes the band 0.12 eV wide at half its height in the cold, and 0.26 eV at 300 K. The two states' parabolas cross 0.04 eV up, which is the classical barrier to capture without light. Any error in HSE06's gap passes into these energies. This capture is at the level (+1/0), 0.41 eV above the valence-band top and 0.35 eV below the conduction-band bottom. That isn't among the levels above, since the state at a charge of +1 misses being stable by 0.11 eV where it comes nearest. In that state, with one unpaired electron and 55% of the atoms' spin on two Te and one Ta, it has 6 Te at 2.74 to 2.93 Å and 1 As at 2.88 Å, where As had 6 Te at 2.75 to 2.99 Å, and lies 0.5 Å off the site.", "At a charge of 0, −2 and −4 at least one starting structure didn't settle, or rearranged the whole cell, and is left out. Where Ta has a partly filled d or f shell, its levels are less sure, since r²SCAN misplaces such a shell. That near the conduction-band bottom, and at so high a charge, (−1/−2) may not lie in the gap at all, given the error of the correction for the cell's size.", "The levels on the other site are only for information, and are from r²SCAN+rVV10's energies, counted from HSE06's valence-band top. On As1 it costs 0.85 eV more in mid-gap, and has (+2/−2) at 0.49 eV.", "These further numbers aren't settled. Another state at a charge of −2 isn't counted, since the whole cell rearranged. States at a charge of −3 and −4 aren't counted, since a carrier is too loosely held for this method to be trusted on its energy. If they are counted, then by r²SCAN+rVV10's own states, at +2, +1, 0, −1, −2, −3 and −4, (−1/−2) lies 0.09 eV below the conduction-band bottom, (−2/−3) lies 0.07 eV below the conduction-band bottom and (−3/−4) lies 0.06 eV below the conduction-band bottom. A carrier in a wide orbital is counted from its band edge there, and moves with it from r²SCAN to HSE06. The energy of so spread an electron depends on the cell. At its one k-point, the perfect crystal's lowest empty level lies 0.08 eV above the conduction-band bottom.", "No functional gave this defect settled charges or levels, so there are none to compare."]}, "run_times": {"this_property": ["Our DFT code, r²SCAN single point, 2 runs (10 atoms): 6 s (40 k-points) and 16 s (120 k-points) on 4 vCPUs.", "Our DFT code, r²SCAN single point with band energies, 2 runs (10 atoms, 96 k-points): 3 s (bands at 26 k-points) and 3 s (bands at 141 k-points) on one H100 GPU.", "Our DFT code, r²SCAN single point with band energies, 2 runs (10 atoms, 96 k-points): 7 s (bands at 86 k-points) and 7 s (bands at 70 k-points) on 16 vCPUs (AMD EPYC).", "Our DFT code, r²SCAN single point with band energies (10 atoms, 81 k-points, bands at 4 k-points): 10 s on 4 vCPUs (Intel Xeon 6975P-C).", "Our DFT code, HSE06 single point with band energies (10 atoms, 60 k-points, bands at 12 k-points): 4.5 min on 16 vCPUs (AMD EPYC).", "Our DFT code, r²SCAN DFPT Γ-point phonons, permittivity and Born charges with their ground state (10 atoms, 120 k-points, 1,120-point k-mesh for the density and further k-points of its own for the field's response): 12 s on one H100 GPU.", "pydefect, finite-size charge corrections, 71 runs: 2 to 4 s each on 4 vCPUs, summing to 3.1 min.", "Its runs, timed or not, include those on the perfect crystal, and any on an element, but not those behind its hull of competing phases."]}}